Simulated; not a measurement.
{"formula": "Na2Li2PaS4", "space_group": "C2/m", "property": "relaxed structure and formation energy", "method": {"name": "r²SCAN", "program": "dft", "known_error": "On compounds of Pa to Cm in our tests, with or without rVV10, it missed over 50 measured formation enthalpies by 0.07 to 0.08 eV per atom and 147 volumes by 2.2% on average. Its competing phases and elements may have used any of our builds. Put on one zero, their energies agreed within 0.13 meV per atom in nine of ten, but about one magnetic run in fifty ended in another state."}, "notes": ["A learned potential took the relaxation's first steps, and DFT finished it. No distortion of lower symmetry was looked for, except any that an order of spins or orbitals brings, so the crystal may be unstable against one.", "The values with spin–orbit coupling rest on a further run, with no atom moved and the spins started along c. All the others leave it out. With Pa to Cm we haven't tested the coupling's effect on the formation energy against measurement, and it can differ much between functionals and between programs.", "The hull is built from a list of measured and predicted phases of these elements, in the same method. Most of those were relaxed by a learned potential and then loosely by DFT, which in a few left the potential's cell as it was.", "In our tests the cohesive energies of Th to Cm missed by up to 1 eV per atom.", "A label such as S1 counts that element's sites, in the structure's order.", "The formation energy is relative to bcc Na, bcc Li, tetragonal Pa and orthorhombic S₈.", "Our list of phases has no other structure of this formula, so none was compared.", "Few compounds of Pa have been made, so a missing competing phase is likelier than usual.", "A partly filled 5f shell has several states in r²SCAN, and a calculation can end in one that is up to 0.1 eV per atom above the lowest, with another gap and another ranking of the magnetic orders.", "The moments on protactinium are the spins alone, without the orbital moment, which opposes the spin and is usually as large or larger. The real moments on protactinium, and their order, may be quite different, or they may vanish.", "Protactinium has no stable isotope, so this crystal is radioactive.", "Its gap is called direct or indirect in the zone of the magnetic cell, which is twice as large as the crystal's primitive cell and folds its bands. r²SCAN puts the filled 5f levels of protactinium too high and the empty ones too low, so the real gap may be much wider than r²SCAN's.", "With spin–orbit coupling a gap in r²SCAN is usually too narrow, so it needn't be nearer the real one than the gap without.", "r²SCAN can choose the wrong magnetic order, or give one to a crystal that really has none."], "structure": {"cell": {"a": 14.856, "b": 4.023, "c": 7.522, "beta": 119.14}, "sites": [["Na", "4i", 0.154, 0, 0.5469], ["Li", "4i", 0.3212, 0, 0.027], ["Pa", "2a", 0, 0, 0], ["S", "4i", 0.2113, 0, 0.1842], ["S", "4i", 0.4942, 0, 0.7461]], "relaxed_in": "r²SCAN", "before_relaxation": {"source": "a calculated one from the Alexandria database", "space_group": "C2/m", "cell": {"a": 14.859, "b": 4.002, "c": 7.562, "beta": 118.88}, "sites": [["Na", "4i", 0.1518, 0, 0.5473], ["Li", "4i", 0.3214, 0, 0.0266], ["Pa", "2a", 0, 0, 0], ["S", "4i", 0.2105, 0, 0.1836], ["S", "4i", 0.4945, 0, 0.7478]]}}, "values": {"formation_energy_eV_per_atom": -1.607, "energy_above_hull_meV_per_atom": 69, "cohesive_energy_eV_per_atom": 4.22, "band_gap_eV": 0.81, "gap_is_direct": true, "least_direct_gap_eV": 0.81, "density_g_per_cm3": 3.55, "volume_Å3_per_atom": 21.81, "magnetic_order": "antiferromagnetic", "kind_of_order_is_decided_in_this_method": true, "net_moment_μB_per_formula_unit": 0.0, "formation_energy_with_spin_orbit_eV_per_atom": -1.606, "band_gap_with_spin_orbit_eV": 0.69, "dimensions_of_bonding": 3, "is_polar": false, "nearest_neighbours_Å": {"Li–S": 2.42, "Pa–S": 2.75, "Na–S": 2.86}, "neighbours": {"Na": "5 S (2 at 2.86, 2 at 3.00 and 1 at 3.23 Å) and 1 Li at 3.24 Å", "Li": "4 S (1 at 2.42, 1 at 2.44 and 2 at 2.46 Å) [LiS₄ tetrahedron, angles 105 to 117°]", "Pa": "6 S at 2.75 Å [PaS₆ octahedron, angles 86 to 94°]", "S1": "3 Li (1 at 2.44 and 2 at 2.46 Å), 1 Pa at 2.75 Å and 3 Na (2 at 2.86 and 1 at 3.23 Å)", "S2": "1 Li at 2.42 Å, 2 Pa at 2.75 Å and 2 Na at 3.00 Å"}, "shortest_distances_of_other_pairs_Å": {"Li–Li": 2.8, "Li–Pa": 3.42, "Na–Pa": 3.6, "Na–Na": 3.83}, "lowest_mixture_of_other_formulas": [{"formula": "Na2PaS3", "space_group": "C2/m", "share_of_atoms": 0.667, "formation_energy_eV_per_atom": -1.759, "structure_is_by_analogy": true}, {"formula": "Li2S", "space_group": "Fm-3m", "share_of_atoms": 0.333, "formation_energy_eV_per_atom": -1.511, "structure_is_from": "the Materials Project"}], "energy_above_that_mixture_meV_per_atom": 69}, "notes_on_the_results": {"notes": ["Through its 5 S, Na shares a face with 1 Pa, edges with 4 Na and 1 Li, and corners with 9 Li and 4 Pa. Through its 4 S, Li shares edges with 1 Na, 2 Li and 2 Pa, and corners with 9 Na, 2 Li (Li–S–Li 110°) and 1 Pa. Through its 6 S, Pa shares faces with 2 Na, edges with 4 Li and 2 Pa, and corners with 8 Na and 2 Li."]}, "run_times": {"relaxation_and_ground_state": ["The learned potential PET-MAD, first guess at the structure, which DFT may not use (9 atoms): 17 s on 4 vCPUs (AMD EPYC).", "r²SCAN single point (9 atoms, 48 k-points, spin-polarised): 37 s on 4 vCPUs (Intel Xeon).", "r²SCAN single point, 9 runs (spin-polarised): from 11 s (9 atoms, 225 k-points, light settings) to 60 s (18 atoms, 120 k-points, light settings) on 16 vCPUs (Intel Xeon), summing to 4.1 min.", "r²SCAN relaxation (9 atoms, 200 k-points, spin-polarised, 9 steps): 70 s on 16 vCPUs (Intel Xeon).", "r²SCAN single point (9 atoms, 225 k-points, light settings): 18 s on 4 vCPUs (Intel Xeon).", "r²SCAN single point, 3 runs (18 atoms, spin-polarised): from 26 s (5×5×5 k-mesh) to 28 s (120 k-points, light settings) on 16 vCPUs (Intel Xeon), summing to 81 s.", "r²SCAN relaxation (18 atoms, 48 k-points, spin-polarised, 5 steps): 39 s on 16 vCPUs (Intel Xeon).", "r²SCAN single point with band energies, 4 runs (18 atoms, spin-polarised): from 16 s (36 k-points, bands at 16 k-points) to 59 s (5×5×5 k-mesh, bands at 230 k-points) on 16 vCPUs (Intel Xeon), summing to 2.2 min.", "r²SCAN+SOC single point with band energies, 2 runs (18 atoms, 36 k-points): 42 s (with a search for the band edges over many further k-points) and 61 s (bands at 16 k-points) on 16 vCPUs (Intel Xeon).", "Together these used 3.0 vCPU-hours."]}}